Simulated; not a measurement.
{"material": "Al(111) on Pb-ended PbTiO₃(100) (tetragonal perovskite structure)", "family": "metal films on ceramics with which they would react", "design": {"metal": "Al(111)", "substrate": "PbTiO3(100):Pb"}, "interface": "Al(111) on Pb-ended PbTiO₃(100) (tetragonal perovskite structure)", "metal_structure": "fcc", "model": "A clean film on a clean face, at 0 K. It is strained to a common cell with at least six of its atoms to a layer, and never to a smaller one or a multiple of that, even where the two lattices match, so it usually meets the face at many different sites. The work of adhesion is the work to part them, or twice the metal's surface energy if that is less. The contact angle follows from it by the Young–Dupré equation.", "method": "r²SCAN+rVV10 with PAW at 450 eV, in the DFT code. The learned potential PET-MAD searched for the face's reconstruction and the film's placing, and DFT relaxed the lowest that it found, with the ceramic's lower half held and the film's outer layers rigid. There is no dipole correction. Each material's crystal and surface energy, and an insulator's band edges, were calculated once beforehand, and aren't among this design's timed runs.", "check_against_measurements": {"summary": "This method failed its check. On 45 pairs that would react, changes in the work of adhesion were 1.3 J/m² from those of liquid drops, mostly read at second hand, where 0.45 was allowed and predicting none gives 0.94. Under half of the large changes had the right sign. The drops' works were divided by 0.78, for temperature. A real drop lies on the products of its reaction, while this film lies on the unreacted crystal. The angle was not scored, and the height and any barrier are unchecked.", "properties": {}}, "known_limit": "The work to part is the strained film's, while the metal's surface energy is the unstrained one. The contact angle, the cap on the work of adhesion and any interface energy therefore mix the two, and may be biased where the strain changes the film's area by over 5%, as it does in this cell. The size of that bias wasn't calculated.", "warnings": ["This face's ending names its highest atoms, or an ionic crystal's highest cation, which needn't make up its whole outer plane.", "A barrier below about 1 eV may be no barrier at all, since r²SCAN's Fermi level stops near its own conduction edge, which lies up to 0.8 eV below HSE06's.", "There is no Hubbard U, and no spin unless the metal is a magnet, so electrons that pass to the oxide's cations are poorly described.", "There is no spin–orbit coupling, which weakens the bonds of metallic bismuth, and lowers the conduction edge of a compound of lead or bismuth."], "caution": "Some of these results are doubtful; see the notes after them.", "work_of_adhesion_J_per_m2": 0.78, "work_to_part_J_per_m2": 0.78, "work_to_part_before_sides_relax_J_per_m2": 1.49, "work_to_part_by_PET_MAD_J_per_m2": 0.58, "given_back_as_sides_relax_J_per_m2": {"film": 0.45, "ceramic": 0.26}, "contact_angle_degrees": 104, "metal_surface_energy_J_per_m2": 1.03, "ceramic_surface_energy_mean_of_both_faces_J_per_m2": 1.07, "first_layer_above_highest_ceramic_atom_angstrom": 2.72, "first_layer_to_nearest_ceramic_atom": {"Al–Ti": {"least_angstrom": 3.73, "mean_angstrom": 4.98, "film_atoms": 9, "film_atoms_near_the_least": 2, "near_means_within_angstrom": 0.35}, "Al–O": {"least_angstrom": 1.77, "mean_angstrom": 3.18, "film_atoms": 9, "film_atoms_near_the_least": 2, "near_means_within_angstrom": 0.35}, "Al–Pb": {"least_angstrom": 3.19, "mean_angstrom": 3.37, "film_atoms": 9, "film_atoms_near_the_least": 8, "near_means_within_angstrom": 0.35}}, "in_the_top_angstrom_of_a_cell_of_the_bare_face": "1 Pb and 1 O", "area_angstrom2": 65.3, "film_principal_strains": [0.0573, -0.0039], "angle_as_laid_between_film_shortest_in_plane_bond_and_face_shortest_repeat_degrees": 28.5, "k_mesh": [4, 3, 1], "electron_barrier_with_HSE06_edges_eV": 0.7, "ceramic_HSE06_gap_on_its_mesh_eV": 2.93, "barrier_range_over_the_middle_atoms_eV": 0.17, "barrier_definition": "The bulk's HSE06 conduction edge, lined up on the electrostatic potential at the slab's middle atoms, less the slab's r²SCAN+rVV10 Fermi level. The range is the span of those atoms' line-ups. That span is between single sites of a thin, relaxed slab, and isn't the mean's error. In 173 test designs the innermost atoms alone moved the mean by at most about 0.25 eV.", "bulk_HSE06_and_r2SCAN_edges_seconds_on_16_CPUs": 9, "crystals": ["PbTiO₃ is indexed in P4mm, with a = 3.874 Å, c = 4.215 Å, as DFT relaxed it. It started from the Crystallography Open Database's entry 2107521, which PET-MAD relaxed first."], "structure_relaxed_by_PET_MAD": {"cell_angstrom": [[0.0, 8.43, 0.0], [-7.749, -4.215, 0.0], [0.0, 0.0, 30.703]], "elements": ["Ti", "Ti", "Ti", "Ti", "O", "O", "O", "O", "O", "O", "O", "O", "Pb", "Pb", "Pb", "Pb", "O", "O", "O", "O", "Ti", "Ti", "Ti", "Ti", "O", "O", "O", "O", "O", "O", "O", "O", "Pb", "Pb", "Pb", "Pb", "O", "O", "O", "O", "Ti", "Ti", "Ti", "Ti", "O", "O", "O", "O", "O", "O", "O", "O", "Pb", "Pb", "Pb", "Pb", "O", "O", "O", "O", "Al", "Al", "Al", "Al", "Al", "Al", "Al", "Al", "Al", "Al", "Al", "Al", "Al", "Al", "Al", "Al", "Al", "Al", "Al", "Al", "Al", "Al", "Al", "Al", "Al", "Al", "Al", "Al", "Al", "Al", "Al", "Al", "Al", "Al", "Al", "Al"], "positions_angstrom": [[-1.937, 1.942, 5.698], [-1.937, 6.157, 5.698], [-5.812, -2.273, 5.698], [-5.812, 1.942, 5.698], [-1.938, 3.693, 5.649], [-1.938, -0.522, 5.649], [-5.812, -0.522, 5.649], [-5.812, 3.693, 5.649], [-3.875, 1.622, 5.5], [-3.875, 5.837, 5.5], [-0.0, 1.622, 5.5], [-0.0, 5.837, 5.5], [-3.874, -0.057, 7.38], [-3.874, 4.158, 7.38], [0.0, 8.373, 7.38], [0.0, 4.158, 7.38], [-1.938, 1.634, 7.504], [-1.938, 5.849, 7.504], [-5.812, -2.581, 7.504], [-5.812, 1.634, 7.504], [-1.937, 1.966, 9.474], [-1.937, 6.181, 9.474], [-5.812, -2.249, 9.474], [-5.812, 1.966, 9.474], [-1.937, 3.73, 9.474], [-1.937, -0.485, 9.474], [-5.812, -0.485, 9.474], [-5.812, 3.73, 9.474], [-3.874, 1.606, 9.474], [-3.874, 5.821, 9.474], [0.0, 1.606, 9.474], [0.0, 5.821, 9.474], [-3.876, 0.023, 11.352], [-3.874, 4.24, 11.341], [-0.005, 0.027, 11.341], [0.001, 4.239, 11.352], [-1.939, 1.58, 11.399], [-1.936, 5.792, 11.398], [-5.81, -2.588, 11.426], [-5.811, 1.614, 11.422], [-1.939, 1.948, 13.359], [-1.931, 6.148, 13.36], [-5.812, -2.266, 13.374], [-5.814, 1.976, 13.357], [-1.946, 3.725, 13.374], [-1.94, -0.5, 13.372], [-5.8, -0.509, 13.456], [-5.808, 3.728, 13.403], [-3.897, 1.579, 13.386], [-3.888, 5.779, 13.397], [-7.733, -2.643, 13.387], [-7.722, 1.585, 13.386], [-3.793, 0.062, 15.271], [-3.724, 4.252, 15.241], [-0.158, 0.017, 15.219], [-0.075, 4.275, 15.319], [-1.944, 1.518, 15.204], [-1.922, 5.733, 15.21], [-5.807, -2.658, 15.384], [-5.803, 1.668, 15.39], [-5.836, 5.97, 17.155], [0.328, 8.19, 18.406], [-5.826, 10.433, 17.148], [-3.106, 6.42, 18.339], [-0.466, 13.853, 18.34], [-5.32, 8.189, 18.453], [-4.577, 12.411, 18.546], [-0.471, 10.95, 18.335], [-3.108, 9.97, 18.334], [-6.329, 6.758, 20.598], [-1.13, 9.556, 20.567], [-6.235, 3.964, 20.741], [-3.638, 8.186, 20.564], [-1.128, 6.809, 20.57], [-6.335, 9.601, 20.606], [-3.702, 5.377, 20.725], [-1.146, 12.395, 20.633], [-3.713, 10.993, 20.718], [0.565, 12.397, 22.9], [-2.018, 10.992, 22.9], [0.565, 9.587, 22.9], [-4.601, 9.587, 22.9], [-2.018, 8.182, 22.9], [0.565, 6.777, 22.9], [-4.601, 6.777, 22.9], [-2.018, 5.372, 22.9], [-4.601, 3.967, 22.9], [-5.462, 5.372, 25.203], [-0.296, 8.182, 25.203], [-5.462, 10.992, 25.203], [-2.879, 6.777, 25.203], [-0.296, 13.802, 25.203], [-5.462, 8.182, 25.203], [-2.879, 12.397, 25.203], [-0.296, 10.992, 25.203], [-2.879, 9.587, 25.203]]}, "structure_relaxed_by_DFT": {"cell_angstrom": [[0.0, 8.43, 0.0], [-7.749, -4.215, 0.0], [0.0, 0.0, 30.703]], "elements": ["Ti", "Ti", "Ti", "Ti", "O", "O", "O", "O", "O", "O", "O", "O", "Pb", "Pb", "Pb", "Pb", "O", "O", "O", "O", "Ti", "Ti", "Ti", "Ti", "O", "O", "O", "O", "O", "O", "O", "O", "Pb", "Pb", "Pb", "Pb", "O", "O", "O", "O", "Ti", "Ti", "Ti", "Ti", "O", "O", "O", "O", "O", "O", "O", "O", "Pb", "Pb", "Pb", "Pb", "O", "O", "O", "O", "Al", "Al", "Al", "Al", "Al", "Al", "Al", "Al", "Al", "Al", "Al", "Al", "Al", "Al", "Al", "Al", "Al", "Al", "Al", "Al", "Al", "Al", "Al", "Al", "Al", "Al", "Al", "Al", "Al", "Al", "Al", "Al", "Al", "Al", "Al", "Al"], "positions_angstrom": [[-1.937, 1.942, 5.698], [-1.937, 6.157, 5.698], [-5.812, -2.273, 5.698], [-5.812, 1.942, 5.698], [-1.938, 3.693, 5.649], [-1.938, -0.522, 5.649], [-5.812, -0.522, 5.649], [-5.812, 3.693, 5.649], [-3.875, 1.622, 5.5], [-3.875, 5.837, 5.5], [-0.0, 1.622, 5.5], [-0.0, 5.837, 5.5], [-3.874, -0.057, 7.38], [-3.874, 4.158, 7.38], [0.0, 8.373, 7.38], [0.0, 4.158, 7.38], [-1.938, 1.634, 7.504], [-1.938, 5.849, 7.504], [-5.812, -2.581, 7.504], [-5.812, 1.634, 7.504], [-1.937, 1.966, 9.474], [-1.937, 6.181, 9.474], [-5.812, -2.249, 9.474], [-5.812, 1.966, 9.474], [-1.937, 3.73, 9.474], [-1.937, -0.485, 9.474], [-5.812, -0.485, 9.474], [-5.812, 3.73, 9.474], [-3.874, 1.606, 9.474], [-3.874, 5.821, 9.474], [0.0, 1.606, 9.474], [0.0, 5.821, 9.474], [-3.876, 0.019, 11.38], [-3.878, 4.232, 11.365], [-0.004, 0.022, 11.363], [0.003, 4.235, 11.382], [-1.942, 1.597, 11.385], [-1.936, 5.804, 11.382], [-5.814, -2.583, 11.404], [-5.813, 1.613, 11.401], [-1.945, 1.956, 13.352], [-1.939, 6.16, 13.344], [-5.819, -2.253, 13.357], [-5.817, 1.984, 13.346], [-1.954, 3.74, 13.355], [-1.954, -0.483, 13.339], [-5.805, -0.495, 13.413], [-5.809, 3.741, 13.34], [-3.895, 1.595, 13.345], [-3.893, 5.794, 13.344], [-7.744, -2.626, 13.339], [-7.733, 1.609, 13.348], [-3.796, 0.078, 15.286], [-3.736, 4.262, 15.214], [-0.175, 0.023, 15.198], [-0.106, 4.318, 15.35], [-1.948, 1.54, 15.197], [-1.944, 5.781, 15.194], [-5.818, -2.655, 15.33], [-5.793, 1.72, 15.341], [-5.839, 5.983, 17.084], [0.335, 8.209, 18.365], [-5.823, 10.468, 17.086], [-3.068, 6.551, 18.271], [-0.407, 13.848, 18.326], [-5.411, 8.205, 18.405], [-4.541, 12.449, 18.444], [-0.474, 10.984, 18.307], [-3.12, 9.931, 18.296], [-6.338, 6.752, 20.552], [-1.136, 9.568, 20.532], [-6.213, 3.962, 20.675], [-3.682, 8.199, 20.537], [-1.128, 6.81, 20.536], [-6.325, 9.609, 20.566], [-3.689, 5.395, 20.646], [-1.177, 12.401, 20.604], [-3.718, 11.012, 20.657], [0.569, 12.395, 22.823], [-2.014, 10.99, 22.823], [0.569, 9.585, 22.823], [-4.597, 9.585, 22.823], [-2.014, 8.18, 22.823], [0.569, 6.775, 22.823], [-4.597, 6.775, 22.823], [-2.014, 5.37, 22.823], [-4.597, 3.965, 22.823], [-5.458, 5.37, 25.127], [-0.292, 8.18, 25.127], [-5.458, 10.99, 25.127], [-2.875, 6.775, 25.127], [-0.292, 13.8, 25.127], [-5.458, 8.18, 25.127], [-2.875, 12.395, 25.127], [-0.292, 10.99, 25.127], [-2.875, 9.585, 25.127]]}, "notes_on_the_results": {"warnings": ["The first layer's atoms have moved sideways against one another by 0.6 Å in rms, so that layer has turned or rearranged under the rest of the film, and the results are for that structure. In PET-MAD this placing takes 0.58 J/m² to part, against a median of 0.54 for all 16.", "Relaxed from where they part, the two sides would give 1.19 J/m². The work to part is less, since a side lies lower when it's relaxed as it was first made.", "By PET-MAD's energies of known phases, these two would react, by 0.61 eV an atom. This is their contact before any new phase has grown."]}, "run_times": ["search of a film's placings with PET-MAD (96 atoms): 94 s on 16 vCPUs (AMD EPYC).", "r²SCAN+rVV10 relaxation of a slab, 5 runs (36 to 96 atoms): 59 to 600 s each on 16 vCPUs (Intel Xeon).", "r²SCAN+rVV10 levels of a slab (96 atoms): 39 s on 16 vCPUs (AMD EPYC)."]}